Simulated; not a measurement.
{"formula": "NbB2", "space_group": "P6/mmm", "property": "relaxed structure and ground state", "method": {"name": "r²SCAN0", "program": "dft", "in_general": "The crystal is relaxed with density functional theory in a plane-wave PAW code, using r²SCAN0, a hybrid of r²SCAN with a quarter of exact exchange, with spin. DFT starts from a learned potential's guess (PET-MAD or PET-OMat) where that lies near the starting structure, and from the starting structure too where the guess goes far. A few collinear magnetic orders are tried wherever a moment survives, and the relaxation keeps the starting symmetry unless such an order lowers it. All this is at 0 K, for perfectly ordered crystals, without zero-point energy, spin–orbit coupling, a Hubbard U or long-range dispersion forces. Here r²SCAN relaxes each crystal first and searches its magnetic orders. r²SCAN0 then relaxes it again on a coarser k-mesh, and its energy is corrected to the usual mesh by the change that r²SCAN shows between the two. In HSE06, where we tested it, that leaves an error of about 2 meV per atom in an insulator, and up to 20 in a metal. Where both functionals give a crystal no moments and a gap of over 0.15 eV, and r²SCAN shows that the coarser mesh displaces its structure, that is corrected in the same way."}, "notes": ["r²SCAN0 began from r²SCAN's result, and ran on a coarser k-mesh. Its energy is corrected to the usual mesh by the change that r²SCAN shows between the two, which in a metal leaves it uncertain by 5 to 20 meV per atom."], "values": {"volume_Å3_per_atom": 9.07, "density_g_per_cm3": 6.99, "formation_energy_eV_per_atom": -0.824, "band_gap_eV": 0.0, "magnetic_order": "none"}, "structure": {"cell": {"a": 3.1, "c": 3.271}, "sites": [["Nb", "1a", 0, 0, 0], ["B", "2d", "1/3", "2/3", 0.5]], "relaxed_in": "r²SCAN0", "starting_structure": "a calculated one from the Materials Project", "before_relaxation": {"space_group": "P6/mmm", "cell": {"a": 3.111, "c": 3.345}, "sites": [["Nb", "1a", 0, 0, 0], ["B", "2d", "1/3", "2/3", 0.5]]}}, "notes_on_the_results": {"notes": ["Relaxed NbB₂: space group P6/mmm, 3 atoms in the primitive cell, 9.07 Å³ per atom, 6.99 g/cm³", "Neighbours: Nb has 12 B at 2.42 Å and 8 Nb (6 at 3.10 and 2 at 3.27 Å). B has 3 B at 1.79 Å and 6 Nb at 2.42 Å.", "Formation energy: −0.824 eV per atom, from bcc Nb (space group Im-3m) and α-rhombohedral B (space group R-3m).", "Magnetism: no moments. No lower state with moments came from a search in r²SCAN, or from a start with high spins in r²SCAN0.", "r²SCAN had relaxed the crystal to 9.23 Å³ per atom.", "Band gap (r²SCAN0): none, so it is a metal."]}, "run_times": {"this_calculation": ["r²SCAN single point, 6 runs (3 atoms): from 2 s (11×11×11 k-mesh, light settings) to 4 s (8,820 k-points) on 4 vCPUs (AMD EPYC), summing to 18 s.", "r²SCAN relaxation, 2 runs (3 atoms, 6 steps): 4 s (1,584 k-points) and 8 s (8,820 k-points) on 4 vCPUs (AMD EPYC).", "r²SCAN0 single point, 3 runs (3 atoms, 10×10×10 k-mesh): from 14 s to 1.9 min (spin-polarised) on 16 vCPUs (AMD EPYC), summing to 2.8 min.", "r²SCAN0 relaxation (3 atoms, 10×10×10 k-mesh, 5 steps): 66 s on 16 vCPUs (AMD EPYC).", "Together these used 64 vCPU-minutes."]}}